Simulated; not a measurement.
{"formula": "GdAgSe2", "space_group": "I4_1md", "property": "refractive index and optical absorption", "method": {"name": "r²SCAN+rVV10 by independent particles, moved to HSE06's gap, without excitons, local fields, phonons or spin–orbit coupling", "program": "dft", "known_error": "We have no test on magnets, and in our tests on 54 other crystals with direct gaps over 1.2 eV, it missed the refractive index measured below the gap by 3% on average."}, "notes": ["In a magnet one shift for all transitions is crude, and those within an ion's own shell, which colour many such crystals, are missing. r²SCAN+rVV10 misplaces the f levels of Gd, so the transitions from or to them are unreliable.", "The onsets share the error of HSE06's gap. In our tests on 80 compounds of Cu or Ag, HSE06 missed the measured gap by 0.35 eV on average, and was usually too narrow.", "The remaining notes are on the crystal's structure and ground state.", "r²SCAN+rVV10 can choose the wrong magnetic order, or give one to a crystal that really has none."], "caution": "Some of these results are doubtful; see the notes after them.", "values": {"refractive_index_at_long_wavelengths": 2.82, "electronic_permittivity": 7.95, "refractive_index_at_589_nm": 3.17, "refractive_index_at_589_nm_by_polarisation": {"across c": 3.24, "along c": 3.02}, "birefringence_at_long_wavelengths": 0.136, "birefringence_at_589_nm": 0.224, "abbe_number": null, "onset_of_direct_absorption_at_1_per_μm_eV": 1.86, "onset_above_band_gap_eV": 0.41, "onset_of_direct_absorption_at_10_per_μm_eV": 2.79, "direct_absorption_at_589_nm_per_μm": 4.1, "efficiency_of_an_ideal_solar_cell_0.5_μm_thick_by_direct_absorption_percent": 20.9}, "structure": {"cell": {"a": 5.7, "c": 12.107}, "sites": [["Ag", "4a", 0, 0, 0], ["Gd", "4a", 0, 0, 0.4749], ["Se", "4a", 0, 0, 0.2359], ["Se", "4a", 0, 0, 0.712]], "relaxed_in": "r²SCAN+rVV10", "starting_structure": "a calculated one from the Materials Project"}, "ground_state": {"method": "r²SCAN+rVV10", "program": "dft", "energy_above_hull_meV_per_atom": 38, "magnetic_order": "antiferromagnetic"}, "notes_on_the_results": {"notes": ["Every transition is moved up by 0.46 eV, which makes the least direct gap 1.45 eV, as in HSE06. That is also its band gap.", "The transition across r²SCAN+rVV10's least direct gap is forbidden or nearly so: its Kane energy 2|p|²/m is under 0.01 eV. The first transition at that point whose mean Kane energy is 1 eV or more lies 1.30 eV higher.", "Direct absorption that is under 1 per μm, but can still matter in a thick piece, begins at the least direct gap of 1.45 eV.", "Some polarisation reaches 1 per μm at 1.84 eV, and at 1.94 eV all of them do, a spread of 0.10 eV. By axis, it is first reached at 1.85 eV across c and 1.93 eV along c.", "Up to 8 eV, the mean ε₂, smoothed, has peaks of 12 at 4.0 eV and 9.4 at 5.6 eV.", "Light of 589 nm lies above the direct gap, so the index there is the real part of a complex one, which we haven't tested and which can change fast with the wavelength. The mean index rises by 0.1575 from 656 to 486 nm, for an Abbe number of 13.8, which doesn't count, since the crystal absorbs at or near those wavelengths.", "Sunlight (AM1.5G) offers 30.8 mA/cm² above the band gap of 1.45 eV, of which a film 500 nm thick on a mirror, with no reflection at its front, absorbs 19.9. With only the radiative loss of a perfect absorber with that gap, a film's efficiency would be 20.9%.", "The order of its spins splits polarisations that the given structure makes alike, so the spread of the onsets is unsure, and the birefringence may owe something to that order.", "The remaining notes are on the crystal's structure and ground state.", "The crystal lies 38 meV per atom above another structure of this formula, one from Alexandria in space group P-42_1m.", "At its size, the gap in r²SCAN+rVV10 is typically 20 to 40% too narrow, by our tests, and can be under half the real one."]}, "run_times": {"this_property": ["HSE06 single point with band energies (16 atoms, 3×3×3 k-mesh, bands at 8 k-points, spin-polarised): 2.9 min on 16 vCPUs (AMD EPYC).", "PBEsol+U single point (16 atoms, 8 k-points, spin-polarised): 11 s on 4 vCPUs (AMD EPYC).", "HSE06 single point (16 atoms, 3×3×3 k-mesh, spin-polarised): 6.1 min on 16 vCPUs (AMD EPYC).", "r²SCAN+rVV10 single point with independent-particle optics, 2 runs (16 atoms, 128 k-points, spin-polarised): 1.8 min (1 k-point for the optics, 72 empty bands) and 65 min (120 empty bands) on 16 vCPUs (AMD EPYC).", "Together these used 20 vCPU-hours."]}}